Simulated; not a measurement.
{"formula": "Ti2AgN", "space_group": "Pmmn", "property": "orbital make-up of the electronic states", "method": {"name": "r²SCAN, with Löwdin's projections of the states", "program": "our DFT code", "known_error": "In our tests on 61 crystals, our DFT code and VASP agreed within 0.05 eV on a centre and 1 point on a share nine times in ten, but another choice of orbitals often changes a share by 10 to 60% of itself, and typically moves a centre by 0.1 eV, or by 0.3 for an early metal's d and 0.7 for a metal's p."}, "notes": ["Our DFT code projects the states on free atoms' orbitals, made orthogonal by Löwdin's method, and our own script averages over energy, so counts and shares are approximate.", "A shell's centre is the mean energy of the middle 80% of its filled states, over all its element's atoms, and its marks are the means around their 10% and 90% points. Its count includes its share of the bonds, so a formally empty shell has one too.", "What a shell has below the lowest energy that is counted, as in the 2s bands of N, O and F, is left out, so its count can be short.", "Energies are from the Fermi level, and states are counted down to −12 eV. A shell may have gaps between its marks, so its centre is a mean and needn't be a level. Weight in a distant band can pull a mark far out, and the centre too.", "Densities of states are of both spins, and are converged to about 5%, except beside narrow peaks and in dips. Those at the Fermi level are averaged over about 0.1 eV, so beside a steep edge they take in its tail.", "The rest of the states lies in shells that aren't named, such as most elements' outer s, or in no orbital, as between the atoms. Most metals' empty p shells aren't projected on, so their neighbours' counts and shares take in part of that weight."], "structure": {"origin_choice": 2, "cell": {"a": 3.015, "b": 4.098, "c": 8.688}, "sites": [["Ti", "2a", 0.25, 0.25, 0.0718], ["Ti", "2a", 0.25, 0.25, 0.745], ["Ag", "2a", 0.25, 0.25, 0.4165], ["N", "2b", 0.25, 0.75, 0.0967]], "relaxed_in": "r²SCAN", "starting_structure": "a calculated one from the Alexandria database"}, "values": {"filled_shells": {"Ti 3d": {"electrons_per_atom": 2.7, "centre_eV": -2.49, "lower_mark_eV": -6.2, "upper_mark_eV": -0.5}, "Ag 4d": {"electrons_per_atom": 9.8, "centre_eV": -5.1, "lower_mark_eV": -6.1, "upper_mark_eV": -4.1}, "N 2p": {"electrons_per_atom": 4.1, "centre_eV": -5.74, "lower_mark_eV": -7.0, "upper_mark_eV": -4.6}}, "states_at_the_fermi_level_per_eV_per_atom": 0.31, "mean_states_per_eV_per_atom_in_ranges_from_the_fermi_level": {"−1.5 to 0 eV": 0.59, "−0.3 to 0 eV": 0.24, "0 to 0.3 eV": 0.47, "0 to 1.5 eV": 0.78}, "shares_at_the_fermi_level_percent": {"Ti 3d": 86, "Ag 4d": 2, "N 2p": 2, "the rest": 10}, "states_at_the_fermi_level_per_eV_per_atom_of_its_element": {"Ti 3d": 0.54, "Ag 4d": 0.031, "N 2p": 0.031}}, "ground_state": {"method": "r²SCAN", "program": "our DFT code", "energy_above_hull_meV_per_atom": 36, "magnetic_order": "none"}, "notes_on_the_results": {"notes": ["Within 1.5 eV of the Fermi level the density of states, per eV and atom and averaged over about 0.1 eV, is highest (1.02) at +1.25 eV. Within 1.5 eV of the Fermi level it is lowest (0.22) at −0.15 eV."]}, "run_times": {"this_property": ["Our DFT code, r²SCAN single point with density of states (8 atoms, 432 k-points, 2,816-point k-mesh for the density of states): 18 s on 16 vCPUs (AMD EPYC)."]}}